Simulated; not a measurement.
{"formula": "Ca3Mg2Rh", "space_group": "C2/c", "property": "Bader charges", "method": {"name": "r²SCAN, with Bader's analysis of the density", "program": "our DFT code", "known_error": "In our tests on over 100 crystals, our DFT code's and VASP's mean charges of an element differed by 0.01 e in the median, and by about 0.3 e at most, in perchlorates, where our DFT code's match a calculation with all the electrons."}, "notes": ["Sites are numbered by element in the order of the structure's list, and are given only where an element's atoms differ by 0.05 e or more.", "A Bader charge is not an oxidation state: in a salt it's usually smaller, and in an alloy it also counts how the atoms share the space.", "Our own script averages the atoms' charges, and gives any maximum of the density on a bond between two like atoms of a non-metal or metalloid to those atoms.", "Electrons between the atoms, as in an electride, count as an atom's unless the density has a maximum there."], "caution": "The crystal's structure or ground state is in some doubt; see the notes after the results.", "structure": {"cell": {"a": 8.33, "b": 10.243, "c": 7.952, "beta": 105.55}, "sites": [["Ca", "4e", 0, 0.0827, 0.25], ["Ca", "8f", 0.1584, 0.4189, 0.9669], ["Mg", "8f", 0.1623, 0.2115, 0.6296], ["Rh", "4e", 0, 0.3488, 0.25]], "relaxed_in": "r²SCAN", "starting_structure": "a calculated one from the Alexandria database"}, "values": {"mean_charges_e": {"Ca": 1.16, "Mg": 0.02, "Rh": -3.53}, "charges_of_unlike_sites_e": {"Ca1": 1.1, "Ca2": 1.19}, "mean_basin_volumes_Å3": {"Ca": 17.9, "Mg": 27.9, "Rh": 53.9}}, "ground_state": {"method": "r²SCAN", "program": "our DFT code", "energy_above_hull_meV_per_atom": 86, "magnetic_order": "none"}, "notes_on_the_results": {"notes": ["The remaining notes are on the crystal's structure and ground state.", "The crystal's relaxation moved far from the starting structure."]}, "run_times": {"this_property": ["Our DFT code, r²SCAN single point with Bader charges (12 atoms, 288 k-points): 32 s on 16 vCPUs (Intel Xeon)."]}}